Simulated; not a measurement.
{"formula": "Lu5In3O", "space_group": "I4/mcm", "property": "relaxed structure and formation energy", "method": {"name": "r²SCAN", "program": "dft", "known_error": "On alloys and other crystals with few anions or none in our tests, it missed measured formation enthalpies by 0.05 eV per atom and volumes by 1.5% on average. Its competing phases and elements may have used one too. Put on one zero, their energies agreed within 0.13 meV per atom in nine of ten, but about one magnetic run in fifty ended in another state."}, "notes": ["A learned potential took the relaxation's first steps, and DFT finished it. No distortion of lower symmetry was looked for, except any that an order of spins or orbitals brings, so the crystal may be unstable against one.", "The hull is built from a list of measured and predicted phases of these elements, in the same method. Most of those were relaxed by a learned potential and then loosely by DFT, which in a few left the potential's cell as it was.", "The states at the Fermi level are averaged over about 0.1 eV.", "A label such as Lu1 counts that element's sites, in the structure's order.", "The formation energy is relative to hcp Lu (ferromagnetic in r²SCAN, unlike the real metal; the moments lower that metal by about 25 meV per Lu atom), tetragonal In and O₂ molecules.", "Our list of phases has no other structure of this formula, so none was compared."], "values": {"formation_energy_eV_per_atom": -1.133, "energy_above_hull_meV_per_atom": 0, "cohesive_energy_eV_per_atom": 4.65, "band_gap_eV": 0.0, "states_at_fermi_level_per_eV_per_atom": 0.24, "unenhanced_sommerfeld_coefficient_mJ_per_K2_per_mol_of_atoms": 0.57, "density_g_per_cm3": 9.48, "volume_Å3_per_atom": 24.03, "magnetic_order": "none", "dimensions_of_bonding": 3, "is_polar": false, "nearest_neighbours_Å": {"Lu–O": 2.19, "In–In": 2.97, "Lu–In": 3.06}, "neighbours": {"Lu1": "6 In (4 at 3.06 and 2 at 3.52 Å) and 8 Lu at 3.67 Å", "Lu2": "1 O at 2.19 Å, 5 In (2 at 3.13, 1 at 3.19 and 2 at 3.26 Å) and 6 Lu at 3.42 to 3.67 Å", "In1": "10 Lu (8 at 3.26 and 2 at 3.52 Å)", "In2": "1 In at 2.97 Å and 8 Lu (2 at 3.06, 4 at 3.13 and 2 at 3.19 Å)", "O": "4 Lu at 2.19 Å [OLu₄ tetrahedron, angles 103 to 113°]"}, "lowest_mixture_of_other_formulas": [{"formula": "Lu3In2", "space_group": "I4/mcm", "share_of_atoms": 0.741, "formation_energy_eV_per_atom": -0.477, "structure_is_by_analogy": true}, {"formula": "Lu2O3", "space_group": "Ia-3", "share_of_atoms": 0.185, "formation_energy_eV_per_atom": -3.86, "structure_is_from": "the Materials Project"}, {"formula": "LuIn", "space_group": "P4/mmm", "share_of_atoms": 0.074, "formation_energy_eV_per_atom": -0.501, "structure_is_from": "the Materials Project"}], "energy_above_that_mixture_meV_per_atom": -28}, "structure": {"cell": {"a": 7.838, "c": 14.083}, "sites": [["Lu", "4c", 0, 0, 0], ["Lu", "16l", 0.1543, 0.6543, 0.1534], ["In", "4a", 0, 0, 0.25], ["In", "8h", 0.3662, 0.8662, 0], ["O", "4b", 0, 0.5, 0.25]], "relaxed_in": "r²SCAN", "before_relaxation": {"source": "a guess, made by putting other elements into another crystal's structure, and relaxing or resizing it with learned potentials", "space_group": "I4/mcm", "cell": {"a": 7.849, "c": 13.794}, "sites": [["Lu", "4c", 0, 0, 0], ["Lu", "16l", 0.1544, 0.6544, 0.1524], ["In", "4a", 0, 0, 0.25], ["In", "8h", 0.3673, 0.8673, 0], ["O", "4b", 0, 0.5, 0.25]]}}, "notes_on_the_results": {"notes": ["The relaxed crystal is itself among the listed phases, one built by analogy with a form of Ce₅Pb₃O.", "No lower state came from starting with parallel spins.", "It has no gap, as the valence and conduction bands overlap, by at least 0.55 eV."]}, "run_times": {"relaxation_and_ground_state": ["The learned potential PET-MAD, first guess at the structure, which DFT may not use (18 atoms): 10 s on 4 vCPUs (Intel Xeon).", "r²SCAN single point, 4 runs (18 atoms): from 16 s (75 k-points, light settings) to 51 s (3×3×3 k-mesh, spin-polarised) on 4 vCPUs (AMD EPYC), summing to 2.4 min.", "r²SCAN single point (18 atoms, 200 k-points): 16 s on 16 vCPUs (AMD EPYC).", "r²SCAN relaxation (18 atoms, 5×5×5 k-mesh, 5 steps): 19 s on 16 vCPUs (AMD EPYC).", "r²SCAN single point with band energies, 3 runs (18 atoms, 5×5×5 k-mesh): from 20 s (bands at 27 k-points) to 47 s (bands at 201 k-points) on 16 vCPUs (AMD EPYC), summing to 90 s.", "r²SCAN single point with band energies (18 atoms, 5×5×5 k-mesh, bands at 6 k-points): 32 s on 4 vCPUs (AMD EPYC).", "Together these used 46 vCPU-minutes."]}}